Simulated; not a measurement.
{"formula": "Ru7IrO16", "space_group": "Immm", "property": "Bader charges", "method": {"name": "r²SCAN, with Bader's analysis of the density", "program": "our DFT code", "known_error": "In our tests on over 100 crystals, our DFT code's and VASP's mean charges of an element differed by 0.01 e in the median, and by about 0.3 e at most, in perchlorates, where our DFT code's match a calculation with all the electrons."}, "notes": ["A Bader charge is not an oxidation state: in a salt it's usually smaller, and in an alloy it also counts how the atoms share the space.", "Our own script averages the atoms' charges, and gives any maximum of the density on a bond between two like atoms of a non-metal or metalloid to those atoms.", "Electrons between the atoms, as in an electride, count as an atom's unless the density has a maximum there.", "The values leave out spin–orbit coupling.", "The remaining notes are on the crystal's structure and ground state.", "Without a U, r²SCAN can turn an insulating oxide or halide with moments into a metal.", "The magnetic orders were compared without spin–orbit coupling, which is strong on Ru, and can change which is lowest.", "r²SCAN can give a metal moments that are too large, or that the real one lacks, and can choose the wrong order."], "values": {"mean_charges_e": {"Ru": 1.88, "Ir": 1.9, "O": -0.94}, "mean_basin_volumes_Å3": {"Ru": 10.7, "Ir": 11.8, "O": 10.3}}, "structure": {"cell": {"a": 6.351, "b": 6.353, "c": 12.48}, "sites": [["Ru", "2a", 0, 0, 0], ["Ru", "4i", 0, 0, 0.2495], ["Ru", "4j", 0.5, 0, 0.1246], ["Ru", "4j", 0.5, 0, 0.3746], ["Ir", "2c", 0.5, 0.5, 0], ["O", "4e", 0.3042, 0, 0], ["O", "4f", 0.1944, 0.5, 0], ["O", "8l", 0, 0.1956, 0.1251], ["O", "8l", 0, 0.1943, 0.3746], ["O", "8m", 0.3055, 0, 0.2497]], "relaxed_in": "r²SCAN", "starting_structure": "an ordered model of a disordered alloy, made by putting other elements into a structure from the Materials Project or the Crystallography Open Database and relaxing it with the learned potential PET-OMat"}, "ground_state": {"method": "r²SCAN", "program": "our DFT code", "energy_above_hull_meV_per_atom": 0, "magnetic_order": "ferrimagnetic"}, "run_times": {"this_property": ["Our DFT code, r²SCAN single point with Bader charges (24 atoms, 360 k-points, spin-polarised): 46 s on 16 vCPUs (AMD EPYC)."]}}